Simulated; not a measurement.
{"formula": "V2CoPtH", "space_group": "P4/mmm", "property": "optical response and colour of a metal", "method": {"name": "r²SCAN", "program": "dft", "known_error": "In our tests on 21 metals, its reflectance near 633 nm missed the measured one by 4 percentage points in the median, but by 19 to 28 in copper, TiN and AuAl₂, and in an earlier test by 38 in VN."}, "notes": ["The spectrum is that of independent particles, without local fields or spin–orbit coupling. The free electrons' damping isn't calculated, but taken as 0.1 eV. The transitions between bands are smeared by 0.1 eV, and their lifetimes, which would smooth peaks and dips, are left out.", "A reflectance is a flat surface's at normal incidence, and the colour is that of its mirror reflection in daylight. They and ε are means over polarisations. The film is free-standing and has that mean ε, and the sunlight is AM1.5G. The sphere is far smaller than the wavelength, and a value for a range is a mean over photon energy.", "These are the figures of the magnetic order that is given, and can change much with that order. The plasma energy and colour can be far off if the moments are false. Its magnetic order, with its orbitals, has less symmetry than the structure, and so adds to any difference between polarisations. Domains, or warmth, would average that part out.", "The lowest plasmon is taken as the first energy at which ε₁ rises through zero with an ε₂ under 2, or under 5 if that zero is sharp. The strongest peak of energy loss can lie far higher. Over 8 eV ε₁ often grazes zero, so the plasmon can be many eV wide, and another zero could have counted. Its energy hasn't been tested against measurement.", "The remaining notes are on the crystal's structure and ground state.", "r²SCAN can give a metal moments that are too large, or that the real one lacks, and can choose the wrong order.", "r²SCAN puts the magnetic metals Cr, Fe and Co too low in energy beside many of their compounds, so this crystal's energy above the hull may be too high."], "structure": {"cell": {"a": 3.788, "c": 3.751}, "sites": [["V", "2e", 0, 0.5, 0.5], ["Co", "1a", 0, 0, 0], ["Pt", "1c", 0.5, 0.5, 0], ["H", "1b", 0, 0, 0.5]], "relaxed_in": "r²SCAN", "starting_structure": "a calculated one from the Open Quantum Materials Database"}, "values": {"unscreened_plasma_energy_of_free_electrons_eV": 4.52, "least_unscreened_plasma_energy_over_polarisations_eV": 4.11, "polarisation_of_plasmon_and_onset": "across c", "lowest_plasmon_eV": 13.69, "interband_onset_eV": null, "reflectance_percent": {"450 nm": 63, "550 nm": 63, "633 nm": 61, "650 nm": 61}, "permittivity_at_633_nm": {"ε1": 1.8, "ε2": 35}, "interband_ε2": {"0.5 eV": 61, "0.75 eV": 52, "1 eV": 46, "1.25 eV": 40, "1.5 eV": 36, "2 eV": 35, "3 eV": 21, "5 eV": 6.7}, "colour_CIELAB": {"L*": 83, "a*": -1, "b*": 0, "C*": 1}, "sunlight_absorbed_by_an_opaque_piece_percent": 36, "daylight_through_a_10_nm_film_percent": 12, "width_of_hyperbolic_range_eV": 0.0, "absorption_of_a_small_sphere_in_water_um2_per_um3": {"400 to 700 nm": 9.6, "700 to 1350 nm": 3.6}, "mean_interband_ε2_from_800_to_2500_nm": 46}, "ground_state": {"method": "r²SCAN", "program": "dft", "energy_above_hull_meV_per_atom": 33, "magnetic_order": "ferrimagnetic"}, "notes_on_the_results": {"notes": ["The free electrons' plasma energy is 4.52 eV (4.7 across c and 4.1 along c). The plasmon is given for light polarised across c, where the crystal conducts best. That polarisation's ε₁ first rises through zero at 0.85 eV, but with an ε₂ of 54 that is too damped to count as a plasmon. The lowest zero that is sharp, or has little loss, is the plasmon at 13.69 eV.", "For light polarised across c, the ε₂ of the transitions between bands is already over 1 at 0.3 eV, the lowest energy that is looked at, so no onset is given. A clear window, in which it stays under 1 just above the plasmon, is looked for only where the plasmon lies under 5 eV.", "At 633 nm, by axis, ε is 1.5 + 38i across c and 2.6 + 29i along c. Depending on the polarisation, it reflects 63% across c and 58% along c, a contrast of 5 points.", "The absorption of a small sphere of it in water has no strong, clear peak between 0.5 and 5 eV, but rises to 80 μm² per μm³ by 5 eV. The sphere's plasmon needs ε₁ near −3.5 and a small ε₂.", "From 0.69 eV to 1.33 eV, ε₁ is negative for one polarisation and positive for another, and that is the widest of several such stretches. But to count as hyperbolic it has to be larger in size than ε₂ in both, and no such range is 0.05 eV wide. Within that stretch it comes nearest at 0.86 eV, where ε is 0.09 + 54i across c and −2.7 + 51i along c."]}, "run_times": {"this_property": ["r²SCAN single point with independent-particle optics (10 atoms, 800 k-points, 200-point k-mesh for the optics, 141 bands, k·p interpolation between the k-points, spin-polarised): 86 s on 16 vCPUs (Intel Xeon)."]}}